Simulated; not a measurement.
{"formula": "NaYGeO4", "space_group": "Pnma", "property": "Seebeck coefficient against doping and temperature", "of": {"carriers": "holes"}, "method": {"name": "Boltzmann equation at a constant relaxation time, on HSE06's bands with spin–orbit coupling, as our own script fitted them to its levels and r²SCAN's", "program": "The DFT code and BoltzTraP2 26.3.1", "known_error": "In our only tests with gaps over 1 eV in r²SCAN, on three oxides and TiCoSb, whose gaps reach 2.2 eV, it fell short of all 14 measured coefficients, typically by a third. Our checks add no k-points between the lines that a note describes, so a value can occasionally be off by several times what they show, above all where many bands cross near an edge, as in a supercell."}, "notes": ["Each mass is that of one parabolic band with as many holes and the same conductivity or Seebeck coefficient.", "While one sign of carrier conducts, the coefficient depends on how the relaxation time changes with energy, and not on its length. The second set of values has scattering in proportion to the density of states, which in doped crystals missed measurements by more, nearly always falling short, and sometimes had the wrong sign.", "Doping only moves the Fermi level in the static crystal's bands, which is crude at 10²¹ per cm³. Phonon drag and polarons are left out, and whether the crystal can be so doped or so heated isn't calculated.", "The remaining notes are on the crystal's structure and ground state.", "The gap in r²SCAN is typically 20 to 30% too narrow, by our tests."], "caution": "Some of these results are doubtful; see the notes after them.", "structure": {"cell": {"a": 11.407, "b": 6.445, "c": 5.262}, "sites": [["Na", "4a", 0, 0, 0], ["Y", "4c", 0.2226, 0.25, 0.4979], ["Ge", "4c", 0.4037, 0.25, 0.0569], ["O", "4c", 0.0461, 0.25, 0.3226], ["O", "4c", 0.3906, 0.25, 0.7297], ["O", "8d", 0.1726, 0.5423, 0.7098]], "relaxed_in": "r²SCAN", "starting_structure": "a calculated one from the Materials Project"}, "values": {"net_doping_per_cm3": [1e+18, 1e+19, 1e+20, 1e+21], "seebeck_coefficient_microvolt_per_K": {"300 K": [698, 499, 301, 112], "600 K": [761, 563, 364, 169], "900 K": [800, 602, 404, 207]}, "seebeck_coefficient_with_scattering_by_density_of_states_microvolt_per_K": {"300 K": [680, 482, 283, 84], "600 K": [732, 533, 335, 136], "900 K": [766, 568, 369, 170]}, "seebeck_coefficient_by_axis_microvolt_per_K": {"a": {"300 K": [null, null, null, null], "600 K": [906, 708, 510, 310], "900 K": [null, null, null, null]}, "b": {"300 K": [703, 505, 307, 119], "600 K": [766, 568, 369, 173], "900 K": [799, 601, 402, 204]}, "c": {"300 K": [678, 479, 280, 75], "600 K": [722, 523, 324, 122], "900 K": [763, 565, 367, 170]}}, "conductivity_over_relaxation_time_1e18_per_ohm_m_s": {"300 K": [0.0087, 0.087, 0.86, 8.0], "600 K": [0.0072, 0.072, 0.71, 6.5], "900 K": [0.0055, 0.055, 0.54, 5.0]}, "conductivity_over_relaxation_time_by_axis_1e18_per_ohm_m_s": {"a": {"300 K": [null, null, null, null], "600 K": [0.00047, 0.0047, 0.048, 0.58], "900 K": [null, null, null, null]}, "b": {"300 K": [0.02, 0.2, 2.0, 19], "600 K": [0.017, 0.17, 1.7, 16], "900 K": [0.013, 0.13, 1.3, 12]}, "c": {"300 K": [0.006, 0.06, 0.59, 4.7], "600 K": [0.0038, 0.038, 0.38, 3.0], "900 K": [0.0024, 0.024, 0.24, 2.0]}}, "fermi_level_below_the_valence_band_top_eV": {"300 K": [-0.16, -0.1, -0.03, 0.05], "600 K": [-0.36, -0.24, -0.12, 0.02], "900 K": [-0.58, -0.41, -0.23, -0.03]}, "conductivity_mass_in_electron_masses": {"300 K": [3.2, 3.2, 3.3, 3.5], "600 K": [3.9, 3.9, 4.0, 4.3], "900 K": [5.1, 5.1, 5.2, 5.6]}, "seebeck_mass_in_electron_masses": {"300 K": [4.9, 4.9, 4.8, 4.1], "600 K": [4.0, 4.0, 3.9, 3.7], "900 K": [3.6, 3.6, 3.6, 3.4]}, "highest_power_factor_over_relaxation_time_1e10_W_per_m_K2_s": {"300 K": 11, "600 K": 19, "900 K": 21}, "doping_at_that_power_factor_per_cm3": {"300 K": 5e+20, "600 K": 9e+20, "900 K": 1e+21}, "seebeck_coefficient_at_that_power_factor_microvolt_per_K": {"300 K": 172, "600 K": 182, "900 K": 207}, "gap_of_these_bands_eV": 5.54}, "ground_state": {"method": "r²SCAN", "program": "dft", "energy_above_hull_meV_per_atom": 0, "magnetic_order": "none"}, "notes_on_the_results": {"notes": ["The bands are r²SCAN's, corrected by a fit to HSE06's own levels at 38 k-points. Near the edges the fit misses a point that is left out of it by about 2 meV, on average.", "The bands have a gap of 5.54 eV, against a gap of 4.42 eV in r²SCAN with spin–orbit coupling.", "Within 0.3 eV of their top, the valence bands have maxima at the zone-boundary point k = (0.5, 0, 0.5) (one valley, shared by 2 bands), at Γ (one valley, 0.16 eV lower) and at a point near k = (0, 0.27, 0.5) (2 valleys, 0.29 eV lower). Here k is in the reciprocal axes of the conventional cell. Valleys with a barrier of under 15 meV between them count as one. Where two bands cross, the interpolation can make the crossing look like a valley.", "The sums count the calculated bands' states within 1.2 eV of the band edges, with BoltzTraP2's limit on the Fermi function's argument (fd._FD_XMAX) set to 60. For the second set, our script finds the mean squared velocity at each energy in bins of 0.005 meV, on up to eight randomly shifted k-meshes.", "BoltzTraP2 interpolated the bands from 247 k-points that symmetry leaves distinct, and misses further points near the edges by about 1 meV. The crystal's lattice planes lie up to 11.4 Å apart, so each k-point near a band edge was put on a line of 12 across the zone, at right angles to those planes. As a check, the sums were repeated with lines of half as many, and with a Fourier series that is smoother from one line to the next, each time with other random shifts. That changes the given tables of Seebeck coefficients and conductivities by 4% or less, with a coefficient's size taken as at least 86 μV/K and at most 500. Any that it changes by over 5%, or doesn't give, is null, as is an axis's coefficient wherever its conductivity is. So is any mass or power factor that rests on one, or itself changes by over 10%, or whose best doping isn't settled. The values along an axis are null wherever it conducts under 2% as well as the best, since the fit's errors of a few meV can exceed the bands' own dispersion along it.", "The values without an axis are for grains of all orientations side by side. It can conduct under 5% as well along a as it does at best, so the coefficient there is of little use.", "The highest power factor is sought among the dopings of 10¹⁷ to 10²¹ per cm³ that give the coefficient the carriers' own sign, and leave the Fermi level within 0.5 eV of the gap. At 900 K it is still rising at one of those limits."]}, "run_times": {"this_property": ["r²SCAN+SOC single point with band energies, 5 runs (28 atoms, 24 k-points): from 14 s (bands at 8 k-points) to 59 s (bands at 45 k-points) on 16 vCPUs (Intel Xeon), summing to 3.4 min.", "Gaussian-process model of a hybrid's correction to the bands, 3 runs: 1 to 2 s each on 4 vCPUs (Intel Xeon), summing to 5 s.", "HSE06+SOC single point with band energies, 5 runs (28 atoms, 18 k-points, bands at 6 k-points, light settings): 1.9 to 3.4 min each on 32 vCPUs (Intel Xeon), summing to 13 min.", "r²SCAN+SOC single point with band energies, 3 runs (28 atoms, 24 k-points): from 1.9 min (bands at 51 k-points) to 2.5 min (bands at 50 k-points) on 16 vCPUs (Intel Xeon), summing to 6.2 min.", "BoltzTraP2, band interpolation and Boltzmann transport, 3 runs (28 atoms, 23 bands): from 26 s (168 irreducible k-points) to 28 s (247 irreducible k-points) on 4 vCPUs (AMD EPYC), summing to 82 s.", "BoltzTraP2, band interpolation and search for valleys (28 atoms, 23 bands, 101 irreducible k-points): 2 s on 4 vCPUs (AMD EPYC).", "Together these used 9.6 vCPU-hours."]}}